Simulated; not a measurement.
{"material": "amorphous Sr₀.₆Hf₀.₄O₁.₄ on Si", "family": "amorphous insulators on silicon, germanium and other cubic channels", "design": {"channel": "Si", "host": "Sr", "guest": "Hf", "share": 0.4, "nitrogen": 0}, "what": "one cell of amorphous Sr₀.₆Hf₀.₄O₁.₄", "formula": "Hf17Sr25O59", "method": "Quenched from the melt with the learned potential PET-MAD, which also gave the vibrations, and relaxed with its cell in r²SCAN (our DFT code). The gap with vibrations is from one snapshot, so its difference from the gap at rest is noisy. A gap is at Γ. It passes over one filled level for every 20 anions, and up to as many empty ones that are spread over fewer than ten atoms. The optical permittivity is from r²SCAN in VASP.", "check_against_measurements": {"summary": "This method failed its check, against internal photoemission from one group on 12 channels and photoemission from seven groups on silicon. Between channels, a change in the insulator's conduction edge over the channel's valence edge was 0.68 eV off (root mean square), where 0.5 was allowed and predicting no change gives 0.70. A change of insulator was 0.69 eV off for electrons, against 0.64, and 0.87 for holes, against 0.92. Without silica, both were about twice as far off as predicting no change. Against internal photoemission, the conduction edges of insulators other than silica lay 0.5 eV too low on silicon, on average, and 0.5 eV too high on germanium. Barriers for holes were 0.7 eV too high on average, and Al₂O₃'s and HfO₂'s on silicon 0.9 to 2.3 eV too high. Nine of the alloy channels weren't compared, SiGe among them. The channel's gap, which the barrier for electrons subtracts, is unchecked, as are the density, the permittivity and the bonds.", "properties": {}}, "caveats": ["By our own rule, a cell is partly crystallised if its cations' strongest Bragg peak is over half a perfect crystal's. Glassy ones have 0.15 to 0.4 of it, and some lie between.", "The hybrid's gaps of these glasses can miss those of real films by about 2 eV either way. Silica's is 9.9 eV against a measured 8.9 (Afanas'ev and Stesmans, 2000)."], "quench_ps": 13.8, "partly_crystallised": false, "density_g_cm3": 5.928, "optical_permittivity_zz": 3.341, "gap_ev": {"r2scan": 3.381, "hse06": 4.326, "dielectric_dependent_pbe0": 5.485, "dielectric_dependent_pbe0_with_vibrations": 5.544}, "cations": {"Hf": {"anions_around": 5.471, "median_bond_angstrom": 2.065}, "Sr": {"anions_around": 5.76, "median_bond_angstrom": 2.538}}, "largest_force_left_ev_angstrom": 0.048, "structure_from_learned_potential": {"lattice_angstrom": [[11.976, 0.0, 0.0], [0.0, 11.976, 0.0], [0.0, 0.0, 11.976]], "sites_fractional": [["O", 0.5894, 0.3128, 0.1731], ["Hf", 0.7234, 0.4265, 0.1515], ["Hf", 0.7225, 0.0687, 0.8377], ["Hf", 0.9264, 0.6108, 0.0091], ["O", 0.3167, 0.9026, 0.3775], ["O", 0.8606, 0.1416, 0.9258], ["Sr", 0.3642, 0.8636, 0.084], ["Hf", 0.6889, 0.2366, 0.3126], ["Hf", 0.9883, 0.1134, 0.8124], ["Sr", 0.8341, 0.0818, 0.1117], ["O", 0.7059, 0.9232, 0.9292], ["O", 0.8346, 0.5858, 0.3951], ["Hf", 0.1197, 0.413, 0.8122], ["Sr", 0.0389, 0.8642, 0.0625], ["O", 0.6386, 0.5653, 0.7912], ["O", 0.6576, 0.5787, 0.1915], ["O", 0.2653, 0.6898, 0.5081], ["O", 0.2115, 0.3486, 0.672], ["Sr", 0.582, 0.139, 0.5899], ["O", 0.799, 0.2108, 0.4361], ["Sr", 0.4294, 0.1304, 0.8418], ["Hf", 0.2326, 0.716, 0.3478], ["O", 0.0455, 0.0799, 0.6581], ["O", 0.6894, 0.4102, 0.3511], ["O", 0.6209, 0.1645, 0.9469], ["Sr", 0.9887, 0.5134, 0.2843], ["O", 0.653, 0.1014, 0.2209], ["Sr", 0.8604, 0.076, 0.5717], ["O", 0.5436, 0.3442, 0.6185], ["Hf", 0.6655, 0.6027, 0.3668], ["O", 0.6903, 0.7743, 0.658], ["O", 0.2559, 0.5063, 0.8783], ["Sr", 0.5336, 0.849, 0.8377], ["O", 0.5015, 0.5319, 0.3603], ["O", 0.4533, 0.7011, 0.7009], ["O", 0.2939, 0.4363, 0.121], ["O", 0.1008, 0.0236, 0.9032], ["Hf", 0.1875, 0.9894, 0.3164], ["O", 0.5725, 0.7105, 0.4866], ["Sr", 0.1703, 0.1843, 0.544], ["O", 0.865, 0.996, 0.7625], ["Sr", 0.1726, 0.4966, 0.5272], ["Sr", 0.8258, 0.8014, 0.8169], ["O", 0.3715, 0.1636, 0.6364], ["Sr", 0.1925, 0.6041, 0.0535], ["O", 0.7027, 0.7718, 0.3326], ["Hf", 0.5424, 0.1702, 0.0921], ["O", 0.3616, 0.3886, 0.4914], ["O", 0.2191, 0.8613, 0.6893], ["Hf", 0.5314, 0.4006, 0.4575], ["O", 0.5783, 0.0245, 0.7556], ["O", 0.5825, 0.9628, 0.4847], ["Sr", 0.4625, 0.0501, 0.3333], ["O", 0.4577, 0.0332, 0.134], ["O", 0.063, 0.3553, 0.4151], ["O", 0.3599, 0.9563, 0.8905], ["O", 0.8496, 0.8845, 0.4982], ["O", 0.2004, 0.3, 0.9272], ["O", 0.0061, 0.28, 0.8051], ["Hf", 0.5943, 0.6399, 0.6449], ["O", 0.1739, 0.5634, 0.3289], ["O", 0.4839, 0.49, 0.9865], ["O", 0.5353, 0.7246, 0.0061], ["O", 0.1922, 0.9599, 0.1553], ["O", 0.8125, 0.281, 0.2004], ["Sr", 0.6948, 0.8145, 0.1115], ["Sr", 0.8265, 0.4113, 0.5073], ["Sr", 0.9071, 0.7869, 0.3155], ["Sr", 0.6376, 0.3468, 0.8125], ["O", 0.7679, 0.6674, 0.981], ["Hf", 0.6877, 0.8398, 0.4901], ["Sr", 0.9797, 0.2035, 0.3195], ["O", 0.4013, 0.2321, 0.0283], ["Hf", 0.3452, 0.3856, 0.9657], ["O", 0.0657, 0.0449, 0.422], ["Hf", 0.3759, 0.3231, 0.657], ["O", 0.0104, 0.6691, 0.141], ["O", 0.0924, 0.5382, 0.7028], ["Hf", 0.6177, 0.5845, 0.9545], ["Sr", 0.2511, 0.6577, 0.7479], ["O", 0.025, 0.4922, 0.941], ["Sr", 0.4487, 0.5648, 0.173], ["O", 0.0279, 0.1791, 0.1339], ["O", 0.7055, 0.4349, 0.9877], ["O", 0.2191, 0.7781, 0.9363], ["O", 0.3137, 0.7106, 0.2011], ["O", 0.8715, 0.8978, 0.1595], ["O", 0.6486, 0.5159, 0.535], ["Sr", 0.2077, 0.1446, 0.0636], ["O", 0.7374, 0.1884, 0.7112], ["O", 0.9792, 0.738, 0.9167], ["O", 0.4281, 0.3322, 0.8149], ["Sr", 0.9471, 0.3152, 0.0114], ["Sr", 0.2607, 0.3567, 0.3036], ["Hf", 0.2127, 0.9103, 0.8444], ["O", 0.542, 0.238, 0.4034], ["O", 0.88, 0.4808, 0.1246], ["Sr", 0.3947, 0.8349, 0.5545], ["O", 0.1045, 0.8225, 0.3556], ["O", 0.2603, 0.1421, 0.323], ["Sr", 0.0629, 0.8882, 0.5556]]}, "structure_after_r2scan": {"lattice_angstrom": [[12.131, 0.164, 0.097], [0.164, 11.992, 0.015], [0.097, 0.015, 11.881]], "sites_fractional": [["O", 0.5917, 0.3112, 0.1713], ["Hf", 0.7221, 0.4266, 0.1549], ["Hf", 0.7249, 0.0705, 0.836], ["Hf", 0.9256, 0.6104, 0.013], ["O", 0.3155, 0.9005, 0.3744], ["O", 0.8581, 0.1435, 0.9236], ["Sr", 0.3668, 0.8619, 0.0825], ["Hf", 0.686, 0.2346, 0.3112], ["Hf", 0.988, 0.1138, 0.812], ["Sr", 0.8366, 0.0814, 0.1114], ["O", 0.7093, 0.9255, 0.9283], ["O", 0.8275, 0.5772, 0.398], ["Hf", 0.1244, 0.4114, 0.8175], ["Sr", 0.0408, 0.8613, 0.0623], ["O", 0.6409, 0.5674, 0.7927], ["O", 0.6533, 0.5797, 0.191], ["O", 0.2624, 0.6884, 0.5094], ["O", 0.2119, 0.3461, 0.6722], ["Sr", 0.5834, 0.139, 0.5886], ["O", 0.7953, 0.2104, 0.4351], ["Sr", 0.4303, 0.1304, 0.8456], ["Hf", 0.2293, 0.7153, 0.3482], ["O", 0.0444, 0.0838, 0.6554], ["O", 0.6827, 0.4084, 0.351], ["O", 0.6203, 0.1675, 0.9448], ["Sr", 0.987, 0.5092, 0.2879], ["O", 0.6557, 0.0997, 0.2199], ["Sr", 0.8624, 0.0756, 0.5692], ["O", 0.5411, 0.3432, 0.6161], ["Hf", 0.6619, 0.6043, 0.3675], ["O", 0.6879, 0.7748, 0.6605], ["O", 0.2563, 0.507, 0.8828], ["Sr", 0.5399, 0.8521, 0.8362], ["O", 0.4992, 0.5382, 0.3625], ["O", 0.4537, 0.7055, 0.7038], ["O", 0.2964, 0.4402, 0.1223], ["O", 0.1001, 0.0232, 0.9015], ["Hf", 0.1884, 0.9888, 0.3133], ["O", 0.5728, 0.7147, 0.488], ["Sr", 0.1702, 0.1862, 0.5416], ["O", 0.8681, 0.9959, 0.7608], ["Sr", 0.1715, 0.4954, 0.528], ["Sr", 0.8293, 0.8013, 0.8155], ["O", 0.3749, 0.1627, 0.6366], ["Sr", 0.1901, 0.6051, 0.0563], ["O", 0.7049, 0.771, 0.3331], ["Hf", 0.5449, 0.1683, 0.0924], ["O", 0.3597, 0.3886, 0.4902], ["O", 0.2197, 0.8633, 0.6878], ["Hf", 0.5274, 0.4025, 0.4559], ["O", 0.5827, 0.0284, 0.7568], ["O", 0.5812, 0.9634, 0.483], ["Sr", 0.4609, 0.0488, 0.3326], ["O", 0.4699, 0.025, 0.1302], ["O", 0.0753, 0.3481, 0.4108], ["O", 0.3607, 0.9557, 0.8876], ["O", 0.8466, 0.8842, 0.4983], ["O", 0.2142, 0.2976, 0.9222], ["O", 0.0127, 0.2789, 0.8122], ["Hf", 0.5934, 0.6424, 0.647], ["O", 0.167, 0.5674, 0.3304], ["O", 0.4892, 0.4883, 0.9834], ["O", 0.5369, 0.7266, 0.0072], ["O", 0.1928, 0.9607, 0.1509], ["O", 0.8112, 0.2793, 0.2005], ["Sr", 0.693, 0.8209, 0.1119], ["Sr", 0.8099, 0.4055, 0.5137], ["Sr", 0.9073, 0.7851, 0.3153], ["Sr", 0.6317, 0.3489, 0.8149], ["O", 0.7687, 0.6676, 0.981], ["Hf", 0.6876, 0.8405, 0.4911], ["Sr", 0.978, 0.2057, 0.3177], ["O", 0.4028, 0.2322, 0.0359], ["Hf", 0.3502, 0.3872, 0.9669], ["O", 0.0664, 0.0477, 0.4191], ["Hf", 0.3749, 0.3212, 0.656], ["O", 0.0066, 0.6675, 0.1451], ["O", 0.0985, 0.5386, 0.7087], ["Hf", 0.6216, 0.5858, 0.9579], ["Sr", 0.252, 0.6575, 0.7486], ["O", 0.0255, 0.4889, 0.9468], ["Sr", 0.4478, 0.5647, 0.1728], ["O", 0.0247, 0.1811, 0.1293], ["O", 0.7106, 0.4346, 0.9889], ["O", 0.2187, 0.7805, 0.9352], ["O", 0.3096, 0.7092, 0.1991], ["O", 0.8716, 0.8963, 0.158], ["O", 0.6412, 0.5162, 0.5359], ["Sr", 0.2042, 0.1465, 0.0604], ["O", 0.7383, 0.1908, 0.7082], ["O", 0.9796, 0.7348, 0.9193], ["O", 0.4294, 0.3307, 0.8137], ["Sr", 0.934, 0.3174, 0.0091], ["Sr", 0.2629, 0.3513, 0.3023], ["Hf", 0.2161, 0.9125, 0.8432], ["O", 0.5386, 0.2385, 0.4002], ["O", 0.8757, 0.4829, 0.1303], ["Sr", 0.393, 0.8303, 0.5507], ["O", 0.1036, 0.8257, 0.3546], ["O", 0.2623, 0.138, 0.3189], ["Sr", 0.0648, 0.8912, 0.5552]]}, "run_times": ["r²SCAN and HSE06 on the channel's crystal in our DFT code (8 atoms): 26 s on 16 vCPUs (Intel Xeon).", "melt, quench and vibrations of the glass with PET-MAD, 6 runs (101 atoms): 1,459 to 1,551 s each on 4 vCPUs (AMD EPYC).", "r²SCAN relaxation of the glass in our DFT code, 6 runs (101 atoms): 190 to 636 s each on 16 vCPUs (AMD EPYC, Intel Xeon).", "levels of the glass in our DFT code, once with HSE06 and twice with dielectric-dependent PBE0, 6 runs (101 atoms): 449 to 887 s each on 16 vCPUs (AMD EPYC, Intel Xeon).", "melt and quench of the insulator on the channel with PET-MAD, 10 runs (212 atoms): 566 to 1,265 s each on 16 vCPUs (AMD EPYC, Intel Xeon).", "r²SCAN relaxation of the stack in our DFT code, 10 runs (212 atoms): 195 to 474 s each on 16 vCPUs (AMD EPYC, Intel Xeon)."]}